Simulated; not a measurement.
{"formula": "Mg3Bi", "space_group": "I4/mmm", "property": "Bader charges", "method": {"name": "r²SCAN, with Bader's analysis of the density", "program": "our DFT code", "known_error": "In our tests on over 100 crystals, our DFT code's and VASP's mean charges of an element differed by 0.01 e in the median, and by about 0.3 e at most, in perchlorates, where our DFT code's match a calculation with all the electrons."}, "notes": ["A Bader charge is not an oxidation state: in a salt it's usually smaller, and in an alloy it also counts how the atoms share the space.", "Our own script averages the atoms' charges, and gives any maximum of the density on a bond between two like atoms of a non-metal or metalloid to those atoms.", "Electrons between the atoms, as in an electride, count as an atom's unless the density has a maximum there.", "The values leave out spin–orbit coupling."], "caution": "The crystal's structure or ground state is in some doubt; see the notes after the results.", "values": {"mean_charges_e": {"Mg": 0.9, "Bi": -2.69}, "mean_basin_volumes_Å3": {"Mg": 14.0, "Bi": 54.3}}, "structure": {"cell": {"a": 4.446, "c": 9.752}, "sites": [["Mg", "2a", 0, 0, 0], ["Mg", "4d", 0, 0.5, 0.25], ["Bi", "2b", 0, 0, 0.5]], "relaxed_in": "r²SCAN", "starting_structure": "a calculated one from the Alexandria database"}, "ground_state": {"method": "r²SCAN", "program": "our DFT code", "energy_above_hull_meV_per_atom": 116, "magnetic_order": "none"}, "notes_on_the_results": {"notes": ["The remaining notes are on the crystal's structure and ground state.", "Another structure of this formula, one from the Materials Project in space group Pm-3m, lies 23 meV per atom below the crystal."]}, "run_times": {"this_property": ["Our DFT code, r²SCAN single point with Bader charges (4 atoms, 2,304 k-points): 10 s on 4 vCPUs (AMD EPYC)."]}}